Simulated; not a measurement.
{"formula": "YAgOS", "space_group": "Pcca", "property": "refractive index and optical absorption", "method": {"name": "r²SCAN by independent particles, moved to HSE06's gap, without excitons, local fields, phonons or spin–orbit coupling", "program": "dft", "known_error": "In our tests on 54 crystals with direct gaps over 1.2 eV, it missed the refractive index measured below the gap by 3% on average, while Abbe numbers were about a quarter too high, and absorption near the edge was often only half the measured."}, "notes": ["The onsets share the error of HSE06's gap. In our tests on 80 compounds of Cu or Ag, HSE06 missed the measured gap by 0.35 eV on average, and was usually too narrow.", "The remaining notes are on the crystal's structure and ground state.", "r²SCAN puts Cu's and Ag's filled d levels too high, so such a compound's gap is typically 0.6 to 1.1 eV too narrow, and can close."], "structure": {"cell": {"a": 5.407, "b": 9.302, "c": 5.518}, "sites": [["Ag", "4d", 0.25, 0, 0.1329], ["Y", "4c", 0, 0.3796, 0.25], ["O", "4e", 0.25, 0.5, 0.001], ["S", "4c", 0, 0.787, 0.25]], "relaxed_in": "r²SCAN", "starting_structure": "a calculated one from the Open Quantum Materials Database"}, "values": {"refractive_index_at_long_wavelengths": 2.48, "electronic_permittivity": 6.15, "refractive_index_at_589_nm": 2.63, "refractive_index_at_589_nm_by_polarisation": {"along a": 2.6, "along b": 2.66, "along c": 2.61}, "birefringence_at_long_wavelengths": 0.039, "birefringence_at_589_nm": 0.056, "abbe_number": 13, "onset_of_direct_absorption_at_1_per_μm_eV": 3.33, "onset_above_band_gap_eV": 0.09, "onset_of_direct_absorption_at_10_per_μm_eV": 3.72, "direct_absorption_at_589_nm_per_μm": 0, "efficiency_of_an_ideal_solar_cell_0.5_μm_thick_by_direct_absorption_percent": 2.1}, "ground_state": {"method": "r²SCAN", "program": "dft", "energy_above_hull_meV_per_atom": 52, "magnetic_order": "none"}, "notes_on_the_results": {"notes": ["Every transition is moved up by 0.59 eV, which makes the least direct gap 3.25 eV, as in HSE06. That is also its band gap, to within 0.02 eV.", "The transition across r²SCAN's least direct gap, at Γ, is allowed: its Kane energy 2|p|²/m is 1.17 eV, as a mean over polarisations (0.00 along a, 0.00 along b and 3.5 along c).", "Some polarisation reaches 1 per μm at 3.29 eV, and at 3.43 eV all of them do, a spread of 0.14 eV. By axis, it is first reached at 3.32 eV along a, 3.43 eV along b and 3.29 eV along c.", "Up to 10 eV, the mean ε₂, smoothed by 0.1 eV, has peaks of 11 at 4.8 eV, 7.4 at 5.8 eV and 6.2 at 8.6 eV."]}, "run_times": {"this_property": ["HSE06 single point with band energies (16 atoms, 54 k-points, bands at 8 k-points): 34 s on 16 vCPUs (AMD EPYC).", "r²SCAN single point with independent-particle optics (16 atoms, 75 k-points, 160 bands, k·p interpolation between the k-points): 79 s on 4 vCPUs (AMD EPYC).", "r²SCAN single point with independent-particle optics (16 atoms, 75 k-points, 1 k-point for the optics, 48 empty bands): 21 s on 4 vCPUs (AMD EPYC).", "Together these used 16 vCPU-minutes."]}}